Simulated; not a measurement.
{"formula": "Fe2NbTe3", "space_group": "P2_1/m", "property": "orbital make-up of the electronic states", "method": {"name": "r²SCAN+rVV10, with Löwdin's projections of the states", "program": "our DFT code", "known_error": "In our tests on 61 crystals, our DFT code and VASP agreed within 0.05 eV on a centre and 1 point on a share nine times in ten, but another choice of orbitals often changes a share by 10 to 60% of itself, and typically moves a centre by 0.1 eV, or by 0.3 for an early metal's d and 0.7 for a metal's p."}, "notes": ["Our DFT code projects the states on free atoms' orbitals, made orthogonal by Löwdin's method, and our own script averages over energy, so counts and shares are approximate.", "A shell's centre is the mean energy of the middle 80% of its filled states, over all its element's atoms, and its marks are the means around their 10% and 90% points. Its count includes its share of the bonds, so a formally empty shell has one too.", "Energies are from the Fermi level, and states are counted down to −12 eV, or −17 for Nb 4d, Te 5s and Te 5p. A shell may have gaps between its marks, so its centre is a mean and needn't be a level. Weight in a distant band can pull a mark far out, and the centre too.", "Densities of states are of both spins, and are converged to about 5%, except beside narrow peaks and in dips. Those at the Fermi level are averaged over about 0.1 eV, so beside a steep edge they take in its tail.", "The rest of the states lies in shells that aren't named, such as most elements' outer s, or in no orbital, as between the atoms. Most metals' empty p shells aren't projected on, so their neighbours' counts and shares take in part of that weight.", "These states are calculated without spin–orbit coupling, which would split Te 5p.", "The remaining notes are on the crystal's structure and ground state.", "r²SCAN+rVV10 can give a metal moments that are too large, or that the real one lacks, and can choose the wrong order.", "r²SCAN puts the magnetic metals Cr, Fe and Co too low in energy beside many of their compounds, so this crystal's energy above the hull may be too high."], "caution": "The crystal's structure or ground state is in some doubt; see the notes after the results.", "structure": {"cell": {"a": 7.885, "b": 3.692, "c": 10.427, "beta": 107.5}, "sites": [["Fe", "2e", 0.0354, 0.25, 0.4404], ["Fe", "2e", 0.5891, 0.25, 0.0853], ["Nb", "2e", 0.2381, 0.25, 0.7101], ["Te", "2e", 0.5982, 0.25, 0.8349], ["Te", "2e", 0.7133, 0.25, 0.49], ["Te", "2e", 0.939, 0.25, 0.1734]], "relaxed_in": "r²SCAN+rVV10", "starting_structure": "a calculated one from the Alexandria database"}, "values": {"filled_shells": {"Fe 3d": {"electrons_per_atom": 6.7, "centre_eV": -2.76, "lower_mark_eV": -4.6, "upper_mark_eV": -0.8}, "Nb 4d": {"electrons_per_atom": 4.4, "centre_eV": -2.64, "lower_mark_eV": -6.6, "upper_mark_eV": -0.7}, "Te 5s": {"electrons_per_atom": 1.8, "centre_eV": -11.66, "lower_mark_eV": -12.5, "upper_mark_eV": -7.2}, "Te 5p": {"electrons_per_atom": 4.3, "centre_eV": -3.33, "lower_mark_eV": -5.4, "upper_mark_eV": -1.1}}, "states_at_the_fermi_level_per_eV_per_atom": 0.21, "mean_states_per_eV_per_atom_in_ranges_from_the_fermi_level": {"−1.5 to 0 eV": 0.75, "−0.3 to 0 eV": 0.29, "0 to 0.3 eV": 0.19, "0 to 1.5 eV": 0.61}, "shares_at_the_fermi_level_percent": {"Fe 3d": 48, "Nb 4d": 26, "Te 5p": 20, "Te 5s": 1, "the rest": 5}, "states_at_the_fermi_level_per_eV_per_atom_of_its_element": {"Fe 3d": 0.3, "Nb 4d": 0.32, "Te 5s": 0.003, "Te 5p": 0.081}}, "ground_state": {"method": "r²SCAN+rVV10", "program": "our DFT code", "energy_above_hull_meV_per_atom": 21, "magnetic_order": "ferrimagnetic", "kind_of_order_is_decided_in_this_method": false}, "notes_on_the_results": {"notes": ["Within 1.5 eV of the Fermi level the density of states, per eV and atom and averaged over about 0.1 eV, is highest (1.13) at the upper end of that range. Within 1.5 eV of the Fermi level it is lowest (0.19) at +0.15 eV.", "The remaining notes are on the crystal's structure and ground state.", "The magnetic order is undecided, since the lowest states are too close to rank with confidence."]}, "run_times": {"this_property": ["Our DFT code, r²SCAN+rVV10 single point with density of states (12 atoms, 200 k-points, 1,134-point k-mesh for the density of states, spin-polarised): 2.0 min on 16 vCPUs (AMD EPYC)."]}}